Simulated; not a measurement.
{"formula": "SrLa3MgAlO8", "space_group": "Amm2", "property": "electronic permittivity and Born charges", "method": {"name": "HSE06 perturbation theory, with the ions held, on the structure from r²SCAN", "program": "dft", "known_error": "In our tests of HSE06 on 19 crystals without moments, the electronic permittivity was typically 2% from the measured one, and at worst 35% too low."}, "notes": ["The indices and the reflectance, at normal incidence, hold well below the gap and above the vibrations, and the polarisability is by Clausius and Mossotti's relation. A single permittivity is a mean over directions, and the single index and the reflectance follow from the mean electronic permittivity. The principal indices are listed lowest first, and the birefringence is their spread.", "Tensors have x along a and y in the plane of a and b, and a Born tensor is that of the atom at its site's listed position, with a row for each direction of the field. An element's sites are numbered in the structure's order.", "The structure's stability wasn't tested in HSE06.", "The remaining notes are on the crystal's structure and ground state.", "The gap in r²SCAN is typically 20 to 30% too narrow, by our tests."], "values": {"electronic_permittivity": 4.02, "refractive_index": 2.01, "principal_refractive_indices": [1.984, 1.99, 2.044], "birefringence": 0.06, "reflectance_below_the_gap": 0.112, "electronic_polarisability_Å3_per_formula_unit": 22.1, "electronic_permittivity_tensor": [[3.96, 0, 0], [0, 3.93, 0], [0, 0, 4.18]], "born_charges_e": [{"site": "Sr", "mean": 2.5, "tensor": [[2.35, 0, 0], [0, 2.44, 0], [0, 0, 2.7]]}, {"site": "La1", "mean": 4.1, "tensor": [[3.85, 0, 0], [0, 4.16, 0], [0, 0, 4.29]]}, {"site": "La2", "mean": 4.11, "tensor": [[3.91, 0, 0], [0, 3.69, 0], [0, 0, 4.73]]}, {"site": "La3", "mean": 3.97, "tensor": [[3.91, 0, 0], [0, 3.59, 0], [0, 0, 4.4]]}, {"site": "Mg", "mean": 2.04, "tensor": [[1.91, 0, 0], [0, 2.09, 0], [0, 0, 2.13]]}, {"site": "Al", "mean": 2.84, "tensor": [[2.92, 0, 0], [0, 2.61, 0], [0, 0, 2.98]]}, {"site": "O1", "mean": -2.53, "tensor": [[-2.55, 0, 0], [0, -1.85, 0], [0, 0, -3.2]]}, {"site": "O2", "mean": -2.46, "tensor": [[-2.55, 0, 0], [0, -2.48, 0], [0, 0, -2.34]]}, {"site": "O3", "mean": -2.58, "tensor": [[-2.42, 0, 0], [0, -2.42, 0], [0, 0, -2.91]]}, {"site": "O4", "mean": -2.5, "tensor": [[-1.88, 0, 0], [0, -2.55, 0], [0, 0, -3.06]]}, {"site": "O5", "mean": -2.37, "tensor": [[-2.36, 0.19, 0.16], [0.19, -2.32, -0.14], [0.1, -0.17, -2.43]]}]}, "structure": {"cell": {"a": 5.396, "b": 5.415, "c": 12.601}, "sites": [["Sr", "2a", 0, 0, 0], ["La", "2a", 0, 0, 0.2799], ["La", "2b", 0.5, 0, 0.5041], ["La", "2b", 0.5, 0, 0.7825], ["Mg", "2b", 0.5, 0, 0.1374], ["Al", "2a", 0, 0, 0.6434], ["O", "2a", 0, 0, 0.4734], ["O", "2a", 0, 0, 0.8037], ["O", "2b", 0.5, 0, 0.3171], ["O", "2b", 0.5, 0, 0.968], ["O", "8f", 0.2435, 0.2397, 0.6443]], "relaxed_in": "r²SCAN", "starting_structure": "a calculated one from the Materials Project"}, "ground_state": {"method": "r²SCAN", "program": "dft", "energy_above_hull_meV_per_atom": 5, "magnetic_order": "none"}, "run_times": {"this_property": ["HSE06 single point (14 atoms, 16 k-points): 12 s on 16 vCPUs (Intel Xeon).", "HSE06 DFPT permittivity and Born charges with their ground state (14 atoms, 16 k-points, further k-points of its own for the field's response): 52 s on 16 vCPUs (AMD EPYC).", "Together these used 17 vCPU-minutes."]}}